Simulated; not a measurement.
{"formula": "ZrV2Ga4", "space_group": "I4/mmm", "property": "orbital make-up of the electronic states", "method": {"name": "r²SCAN, with Löwdin's projections of the states", "program": "our DFT code", "known_error": "In our tests on 61 crystals, our DFT code and VASP agreed within 0.05 eV on a centre and 1 point on a share nine times in ten, but another choice of orbitals often changes a share by 10 to 60% of itself, and typically moves a centre by 0.1 eV, or by 0.3 for an early metal's d and 0.7 for a metal's p."}, "notes": ["Our DFT code projects the states on free atoms' orbitals, made orthogonal by Löwdin's method, and our own script averages over energy, so counts and shares are approximate.", "A shell's centre is the mean energy of the middle 80% of its filled states, over all its element's atoms, and its marks are the means around their 10% and 90% points. Its count includes its share of the bonds, so a formally empty shell has one too.", "Energies are from the Fermi level, and states are counted down to −17 eV. A shell may have gaps between its marks, so its centre is a mean and needn't be a level. Weight in a distant band can pull a mark far out, and the centre too.", "Densities of states are of both spins, and are converged to about 5%, except beside narrow peaks and in dips. Those at the Fermi level are averaged over about 0.1 eV, so beside a steep edge they take in its tail.", "The rest of the states lies in shells that aren't named, such as most elements' outer s, or in no orbital, as between the atoms. Most metals' empty p shells aren't projected on, so their neighbours' counts and shares take in part of that weight."], "caution": "The crystal's structure or ground state is in some doubt; see the notes after the results.", "structure": {"cell": {"a": 6.453, "c": 5.219}, "sites": [["Zr", "2a", 0, 0, 0], ["V", "4d", 0, 0.5, 0.25], ["Ga", "8h", 0.3032, 0.3032, 0]], "relaxed_in": "r²SCAN", "starting_structure": "a calculated one from the Materials Project"}, "values": {"filled_shells": {"Zr 4d": {"electrons_per_atom": 3.2, "centre_eV": -2.13, "lower_mark_eV": -6.5, "upper_mark_eV": -0.4}, "V 3d": {"electrons_per_atom": 4.0, "centre_eV": -1.82, "lower_mark_eV": -4.3, "upper_mark_eV": -0.7}, "Ga 4s": {"electrons_per_atom": 1.0, "centre_eV": -7.37, "lower_mark_eV": -10.2, "upper_mark_eV": -3.3}, "Ga 4p": {"electrons_per_atom": 2.3, "centre_eV": -3.73, "lower_mark_eV": -8.3, "upper_mark_eV": -1.3}}, "states_at_the_fermi_level_per_eV_per_atom": 0.17, "mean_states_per_eV_per_atom_in_ranges_from_the_fermi_level": {"−1.5 to 0 eV": 0.61, "−0.3 to 0 eV": 0.18, "0 to 0.3 eV": 0.43, "0 to 1.5 eV": 0.61}, "shares_at_the_fermi_level_percent": {"V 3d": 40, "Zr 4d": 40, "Ga 4p": 16, "Ga 4s": 2, "the rest": 3}, "states_at_the_fermi_level_per_eV_per_atom_of_its_element": {"Zr 4d": 0.48, "V 3d": 0.24, "Ga 4s": 0.006, "Ga 4p": 0.048}}, "ground_state": {"method": "r²SCAN", "program": "our DFT code", "energy_above_hull_meV_per_atom": 0, "magnetic_order": "antiferromagnetic"}, "notes_on_the_results": {"notes": ["Within 1.5 eV of the Fermi level the density of states, per eV and atom and averaged over about 0.1 eV, is highest (1.14) at the upper end of that range. Within 1.5 eV of the Fermi level it is lowest (0.15) at −0.05 eV.", "The remaining notes are on the crystal's structure and ground state.", "Only some starts reach its moments, and DFT often gives such a metal moments that the real one lacks, so this one's may not be real."]}, "run_times": {"this_property": ["Our DFT code, r²SCAN single point with density of states (14 atoms, 252 k-points, 1,300-point k-mesh for the density of states, spin-polarised): 21 s on 16 vCPUs (AMD EPYC)."]}}